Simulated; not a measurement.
{"material": "amorphous SiO₂/largely crystalline HfO₂ with an oxide layer of Nb", "family": "dipole layers between amorphous silica and largely crystalline hafnia", "design": {"dopant": "Nb", "codopant": null, "share": 50}, "added_cations_1e14_per_cm2": {"Nb": 7.26}, "method": "Learned potentials made this structure. NEP89 quenched the two films, and PET-MAD relaxed them, and then, with every mass set to 25 u, melted the middle of the stack at 5000 K, held it at 3200 K for 4.5 ps, cooled it to 1400 K in 9 ps and then to 100 K, and relaxed it. r²SCAN at 500 eV (PAW, Γ point, dipole correction) then relaxed it for up to 12 steps, towards 0.12 eV/Å. Atoms tagged 0 stayed where the potentials put them, and those tagged 2 moved as one body. The undoped stacks' and crystalline oxides' values were calculated beforehand in the DFT code, with the same PAW files. A threshold shift is the vacuum step of a blank, which is the same stack with a layer of HfO₂, less this stack's.", "check_against_measurements": "This method missed its check: for six elements, differences between mean shifts were 0.32 V off, where 0.25 was allowed and predicting no change gives 0.44. That supports a large change's direction, and not its size. The other quantities are unchecked. No measured shift was compared for Nb.", "limits": "There is no silicon channel, gate metal or fixed charge, and the layer was put at the interface by hand. The potentials have no explicit long-range electrostatics. PET-MAD's energies favour large dipoles more than r²SCAN's do, so it probably exaggerates differences between layers. The slab's free faces can set its gap. The melt's height is fixed by an assumed volume for each oxide, which the added thickness mostly repeats.", "note": "This is one small glass. Its step scatters from glass to glass by 0.6 to 1.2 V, depending on the layer, so only the mean of many is a prediction. A state's shares are as the DFT code divides it among the atoms, and another division would give other shares.", "zero_of_the_shifts": "The blank only adds HfO₂ to HfO₂, which should shift nothing, yet its vacuum step lies 0.26 ± 0.05 V from that of the stack with no layer, for an unknown cause. So the zero of these shifts is unsure by about that much, and those from the blank were mostly more negative than the measured ones. This layer's mean shift is negative from the blank and positive from the stack with no layer, so the calculation doesn't show which way it moves a threshold.", "threshold_shift_of_all_cells_V": {"mean": -0.194, "standard_error": 0.054, "cells": 128, "mean_from_the_stack_with_no_layer": 0.071}, "r2SCAN": {"vacuum_step_hafnia_less_silica_eV": -0.644, "slab_gap_eV": 3.172, "highest_filled_state_shares": {"Si": 0.0, "O": 0.95, "Hf": 0.05, "Nb": 0.0}, "lowest_empty_state_shares": {"Si": 0.0, "O": 0.31, "Hf": 0.06, "Nb": 0.64}, "threshold_shift_V": -0.517, "largest_force_left_eV_per_angstrom": 0.08, "dopants": {"Nb": {"effective_coordination_number": 4.52, "oxygen_bond_angstrom": 1.921, "share_of_its_oxygens_on_Si": 0.13, "share_of_its_oxygens_on_Hf": 0.67}}, "Si_O_Si_bridges": 45, "oxygens_on_one_Si": 6, "O_O_bonds": 0}, "structure_from_the_learned_potentials": {"cell_angstrom": [10.5, 10.5, 30.0], "elements": "Si Si O O Si O Si O Si Si O O O O O O Si O O Si O O Si O O O O O Si O O O O Si O O Si Si O O Si O Si Si O O Si Si O O O O O O Si O O O O O O O Si O O Si O Si Si O O Si O O O O O O Hf O Hf O O O Hf O O O O O O O Hf O O Hf O O O Hf O Hf Hf Hf Hf O Hf O Hf Hf O Hf O O O O O Hf O O Hf Hf O O Hf Hf O O O O O O O O O Hf Hf O O O Hf O Hf Hf O Nb O O O O O Nb O O Nb O O Nb O Nb O Nb O O O O O Nb O O Nb O", "tags": "0101000011100001110111100100111111100110000111000101011000111001111011102221111221112111112212221111212212212112212121122121211112111222112111121111111111111111111111111111", "positions_angstrom": [[4.026, 0.804, 6.122], [9.164, 4.016, 10.68], [7.85, 9.579, 5.275], [7.328, 6.834, 10.181], [6.425, 9.243, 6.033], [7.815, 1.216, 8.489], [9.622, 6.257, 5.951], [5.628, 2.714, 8.769], [4.417, 8.134, 10.67], [2.884, 2.411, 10.794], [9.552, 2.816, 11.653], [0.784, 2.546, 5.43], [5.471, 4.987, 5.482], [0.204, 5.222, 5.25], [9.85, 6.064, 7.569], [5.028, 7.57, 9.27], [6.978, 2.17, 9.5], [0.047, 0.492, 11.1], [6.724, 6.075, 7.543], [6.205, 6.445, 9.062], [10.375, 4.426, 9.683], [3.515, 3.749, 10.166], [0.25, 1.821, 12.021], [9.876, 7.841, 5.604], [8.093, 5.905, 5.441], [6.53, 1.304, 10.801], [2.8, 4.302, 5.37], [1.184, 4.244, 7.443], [7.496, 6.197, 11.682], [5.478, 0.344, 15.687], [1.36, 6.616, 8.981], [2.177, 1.713, 9.519], [2.296, 9.459, 13.104], [4.667, 3.978, 9.06], [5.569, 5.12, 9.688], [3.598, 0.368, 7.655], [8.024, 10.09, 8.399], [1.503, 8.105, 9.699], [4.623, 7.346, 12.094], [4.524, 2.376, 5.965], [1.084, 0.961, 5.734], [5.212, 10.276, 5.649], [9.383, 9.387, 5.845], [8.502, 8.472, 13.646], [6.314, 5.38, 12.408], [4.008, 1.506, 11.479], [1.238, 4.073, 5.831], [2.177, 0.593, 8.444], [4.113, 4.438, 7.622], [5.697, 0.277, 13.081], [6.049, 7.687, 5.634], [2.776, 7.943, 10.745], [2.629, 0.649, 5.253], [8.448, 9.653, 9.907], [5.886, 9.842, 14.418], [6.734, 9.429, 7.635], [9.28, 9.691, 7.45], [1.032, 0.646, 7.321], [7.886, 3.472, 9.839], [1.642, 2.635, 11.766], [0.143, 8.373, 10.535], [10.432, 10.447, 5.152], [4.257, 4.004, 6.065], [7.456, 9.391, 14.46], [8.834, 5.312, 11.586], [9.689, 9.606, 10.976], [9.138, 9.368, 12.461], [0.467, 5.274, 8.463], [5.304, 0.544, 11.555], [7.54, 7.373, 12.852], [1.891, 9.521, 8.989], [6.55, 6.152, 5.948], [5.493, 9.807, 24.036], [7.958, 8.388, 22.693], [2.943, 9.931, 24.149], [0.353, 4.193, 18.62], [1.888, 7.978, 15.035], [9.013, 10.111, 20.674], [3.717, 1.266, 16.309], [10.466, 9.958, 24.192], [9.794, 1.384, 23.839], [1.308, 2.662, 20.528], [0.162, 8.118, 22.095], [1.822, 8.087, 18.248], [9.561, 4.722, 23.706], [8.928, 1.85, 18.377], [6.333, 10.202, 20.489], [7.334, 7.985, 18.886], [0.026, 10.29, 15.542], [0.246, 1.185, 22.219], [3.054, 6.588, 24.077], [7.982, 4.536, 22.522], [4.88, 1.21, 20.092], [0.558, 3.047, 23.986], [8.427, 6.414, 24.167], [6.714, 9.992, 22.466], [3.015, 4.712, 18.531], [7.71, 3.446, 16.404], [5.331, 5.07, 22.002], [2.173, 2.881, 18.771], [5.522, 1.332, 22.23], [0.546, 6.324, 14.908], [4.197, 8.27, 23.587], [1.887, 3.043, 22.46], [5.454, 8.468, 19.811], [2.71, 8.297, 22.173], [1.599, 9.994, 22.543], [5.284, 6.452, 19.661], [4.249, 1.084, 23.84], [10.058, 1.278, 20.206], [1.257, 10.138, 20.504], [9.62, 8.063, 23.744], [0.367, 6.474, 24.048], [5.469, 8.17, 21.886], [2.788, 4.836, 22.232], [10.229, 6.638, 19.465], [5.775, 1.774, 24.848], [3.987, 5.135, 20.334], [5.071, 8.241, 17.706], [8.645, 2.994, 24.548], [6.923, 6.362, 22.65], [9.05, 8.262, 19.928], [8.033, 0.904, 23.118], [3.936, 3.042, 20.275], [4.317, 4.971, 23.741], [9.225, 4.87, 20.401], [9.612, 7.662, 14.458], [3.941, 9.828, 19.846], [8.163, 6.565, 20.966], [3.474, 3.048, 23.91], [6.178, 1.743, 18.696], [9.644, 9.488, 18.177], [9.103, 2.91, 20.793], [5.546, 6.8, 24.024], [2.727, 1.179, 22.318], [1.681, 6.498, 22.479], [3.7, 4.647, 15.926], [2.334, 6.309, 20.364], [6.006, 4.327, 24.528], [3.467, 1.267, 18.421], [2.18, 9.912, 18.78], [0.188, 4.929, 22.003], [1.466, 6.198, 18.472], [6.835, 2.841, 23.608], [4.959, 8.524, 14.317], [6.746, 1.985, 16.935], [8.21, 4.756, 18.644], [1.472, 6.572, 12.974], [6.754, 6.931, 15.645], [0.248, 4.418, 14.274], [7.95, 0.632, 16.344], [1.176, 2.915, 14.788], [2.58, 1.126, 14.683], [4.919, 9.664, 10.785], [5.701, 6.381, 14.002], [2.793, 3.757, 14.345], [2.651, 10.031, 16.627], [9.362, 4.089, 17.292], [0.854, 1.073, 18.372], [2.891, 7.652, 13.198], [5.138, 5.454, 17.222], [9.654, 0.53, 17.181], [3.775, 6.331, 14.404], [5.512, 4.784, 14.775], [0.281, 1.621, 13.615], [9.778, 5.662, 16.47], [1.932, 5.719, 16.39], [6.228, 6.87, 17.451], [2.428, 2.922, 16.618], [10.351, 2.598, 16.279], [1.702, 9.882, 14.947], [5.061, 2.787, 16.418]]}, "structure_after_r2SCAN": {"cell_angstrom": [10.5, 10.5, 30.0], "elements": "Si Si O O Si O Si O Si Si O O O O O O Si O O Si O O Si O O O O O Si O O O O Si O O Si Si O O Si O Si Si O O Si Si O O O O O O Si O O O O O O O Si O O Si O Si Si O O Si O O O O O O Hf O Hf O O O Hf O O O O O O O Hf O O Hf O O O Hf O Hf Hf Hf Hf O Hf O Hf Hf O Hf O O O O O Hf O O Hf Hf O O Hf Hf O O O O O O O O O Hf Hf O O O Hf O Hf Hf O Nb O O O O O Nb O O Nb O O Nb O Nb O Nb O O O O O Nb O O Nb O", "tags": "0101000011100001110111100100111111100110000111000101011000111001111011102221111221112111112212221111212212212112212121122121211112111222112111121111111111111111111111111111", "positions_angstrom": [[4.026, 0.804, 6.122], [9.183, 3.981, 10.659], [7.85, 9.579, 5.275], [7.373, 6.793, 10.137], [6.425, 9.243, 6.033], [7.815, 1.216, 8.489], [9.622, 6.257, 5.951], [5.628, 2.714, 8.769], [4.434, 8.137, 10.623], [2.898, 2.399, 10.797], [9.554, 2.759, 11.607], [0.784, 2.546, 5.43], [5.471, 4.987, 5.482], [0.204, 5.222, 5.25], [9.85, 6.064, 7.569], [5.066, 7.588, 9.23], [6.978, 2.173, 9.496], [0.061, 0.456, 11.004], [6.724, 6.075, 7.543], [6.215, 6.441, 9.051], [10.388, 4.395, 9.662], [3.522, 3.744, 10.18], [0.251, 1.759, 11.962], [9.876, 7.841, 5.604], [8.093, 5.905, 5.441], [6.536, 1.302, 10.789], [2.8, 4.302, 5.37], [1.184, 4.244, 7.443], [7.541, 6.153, 11.632], [5.562, 0.275, 15.618], [1.379, 6.599, 8.954], [2.2, 1.719, 9.508], [2.345, 9.34, 13.008], [4.664, 3.976, 9.062], [5.55, 5.134, 9.679], [3.598, 0.368, 7.655], [8.024, 10.09, 8.399], [1.519, 8.091, 9.664], [4.673, 7.31, 12.01], [4.524, 2.376, 5.965], [1.084, 0.961, 5.734], [5.212, 10.276, 5.649], [9.383, 9.387, 5.845], [8.556, 8.401, 13.592], [6.359, 5.32, 12.323], [4.016, 1.494, 11.491], [1.238, 4.073, 5.831], [2.177, 0.593, 8.444], [4.113, 4.438, 7.622], [5.747, 0.209, 13.036], [6.049, 7.687, 5.634], [2.799, 7.914, 10.69], [2.629, 0.649, 5.253], [8.433, 9.625, 9.899], [5.941, 9.753, 14.353], [6.734, 9.429, 7.635], [9.28, 9.691, 7.45], [1.032, 0.646, 7.321], [7.884, 3.477, 9.828], [1.639, 2.603, 11.756], [0.145, 8.337, 10.478], [10.432, 10.447, 5.152], [4.257, 4.004, 6.065], [7.508, 9.31, 14.408], [8.888, 5.282, 11.565], [9.701, 9.57, 10.931], [9.198, 9.323, 12.43], [0.467, 5.274, 8.463], [5.313, 0.531, 11.534], [7.587, 7.326, 12.784], [1.899, 9.517, 8.972], [6.55, 6.152, 5.948], [5.611, 9.691, 23.885], [8.077, 8.272, 22.542], [3.061, 9.814, 23.998], [0.454, 4.074, 18.476], [1.924, 7.861, 14.935], [9.083, 10.004, 20.584], [3.764, 1.169, 16.179], [10.584, 9.842, 24.041], [9.913, 1.268, 23.688], [1.412, 2.55, 20.388], [0.26, 7.987, 21.928], [1.921, 7.964, 18.122], [9.68, 4.605, 23.555], [9.049, 1.787, 18.248], [6.423, 10.094, 20.33], [7.459, 7.874, 18.785], [0.073, 10.151, 15.438], [0.376, 1.067, 22.078], [3.172, 6.472, 23.926], [8.101, 4.42, 22.371], [4.976, 1.088, 19.943], [0.676, 2.931, 23.835], [8.546, 6.297, 24.016], [6.832, 9.876, 22.315], [3.137, 4.589, 18.349], [7.759, 3.315, 16.272], [5.449, 4.948, 21.848], [2.255, 2.77, 18.631], [5.64, 1.215, 22.079], [0.585, 6.196, 14.805], [4.316, 8.154, 23.436], [2.006, 2.927, 22.309], [5.564, 8.366, 19.666], [2.828, 8.181, 22.022], [1.717, 9.877, 22.392], [5.402, 6.341, 19.508], [4.368, 0.968, 23.689], [10.155, 1.145, 20.078], [1.338, 10.014, 20.354], [9.738, 7.947, 23.593], [0.486, 6.357, 23.897], [5.583, 8.06, 21.735], [2.906, 4.719, 22.081], [10.326, 6.513, 19.326], [5.893, 1.658, 24.697], [4.114, 5.005, 20.172], [5.205, 8.137, 17.57], [8.763, 2.877, 24.397], [7.042, 6.246, 22.498], [9.18, 8.145, 19.84], [8.151, 0.787, 22.967], [4.05, 2.928, 20.137], [4.435, 4.855, 23.59], [9.321, 4.736, 20.283], [9.664, 7.571, 14.382], [4.028, 9.705, 19.683], [8.285, 6.444, 20.834], [3.592, 2.932, 23.76], [6.262, 1.648, 18.553], [9.753, 9.419, 18.096], [9.203, 2.769, 20.694], [5.664, 6.684, 23.873], [2.846, 1.063, 22.168], [1.799, 6.381, 22.328], [3.769, 4.552, 15.852], [2.459, 6.17, 20.21], [6.124, 4.21, 24.377], [3.559, 1.159, 18.28], [2.269, 9.795, 18.633], [0.304, 4.814, 21.852], [1.556, 6.078, 18.347], [6.953, 2.725, 23.457], [5.006, 8.448, 14.267], [6.777, 1.865, 16.775], [8.297, 4.606, 18.543], [1.522, 6.437, 12.872], [6.848, 6.826, 15.532], [0.331, 4.291, 14.137], [8.027, 0.526, 16.246], [1.268, 2.8, 14.657], [2.629, 1.009, 14.553], [4.912, 9.671, 10.739], [5.762, 6.296, 13.932], [2.888, 3.654, 14.244], [2.727, 9.914, 16.485], [9.427, 3.918, 17.176], [0.958, 0.968, 18.229], [2.932, 7.523, 13.11], [5.251, 5.351, 17.09], [9.734, 0.439, 17.061], [3.826, 6.241, 14.329], [5.559, 4.686, 14.666], [0.3, 1.474, 13.537], [9.811, 5.494, 16.331], [1.968, 5.61, 16.268], [6.355, 6.753, 17.349], [2.46, 2.804, 16.484], [10.414, 2.477, 16.136], [1.747, 9.76, 14.833], [5.087, 2.698, 16.278]]}, "run_times": ["melt and quench of 2 cells with the learned potential PET-MAD, 64 runs (172 atoms): 2,460 to 5,323 s each on 4 vCPUs (AMD EPYC, Intel Xeon).", "r²SCAN relaxation, 128 runs (172 atoms): 103 to 619 s each on 16 vCPUs (AMD EPYC, Intel Xeon).", "HSE06 single point, 4 runs (172 atoms): 422 to 573 s each on 16 vCPUs (AMD EPYC)."]}